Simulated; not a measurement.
{"formula": "C8H5ClN4", "space_group": "P-1", "property": "electric field gradients and quadrupole couplings", "method": {"name": "r²SCAN+rVV10", "program": "dft", "known_error": "In our tests on 74 crystals, 83 quadrupole couplings of various elements lay typically 10% from the measured ones, and within 25% four times in five, though small ones can be far off."}, "notes": ["The gradients are for atoms at rest. Vzz is the tensor's principal value of largest size. A coupling is the size of eQVzz/h, for the isotope's tabulated quadrupole moment Q (Stone, IAEA, INDC(NDS)-0833, 2021). A site's number counts its element's sites in the structure's order.", "Our tests had no ²H, and no ¹⁴N in a molecule. Where water or a CH₃, NH₃ or NH₄ group turns, a measured coupling is an average, and can be far smaller.", "The remaining notes are on the crystal's structure and ground state.", "In a crystal of molecules, the gap in r²SCAN+rVV10 was typically 35 to 45% narrower than by G₀W₀ in our tests."], "structure": {"cell": {"a": 3.658, "b": 9.909, "c": 11.19, "alpha": 103.35, "beta": 92.91, "gamma": 97.14}, "sites": [["C", "2i", 0.0322, 0.3094, 0.2514], ["C", "2i", 0.0396, 0.2598, 0.5614], ["C", "2i", 0.0445, 0.7639, 0.5725], ["C", "2i", 0.0997, 0.8368, 0.3735], ["C", "2i", 0.1815, 0.8124, 0.8163], ["C", "2i", 0.1972, 0.2997, 0.8018], ["C", "2i", 0.2638, 0.3795, 0.6306], ["C", "2i", 0.3259, 0.9067, 0.7508], ["H", "2i", 0.1525, 0.39, 0.208], ["H", "2i", 0.2336, 0.832, 0.9153], ["H", "2i", 0.2795, 0.9324, 0.4191], ["H", "2i", 0.3837, 0.4606, 0.5879], ["H", "2i", 0.502, 1.0037, 0.7957], ["N", "2i", 0.0239, 0.8168, 0.2524], ["N", "2i", 0.1034, 0.3346, 0.3732], ["N", "2i", 0.2604, 0.8831, 0.629], ["N", "2i", 0.3458, 0.4001, 0.7517], ["Cl", "2i", 0.3123, 0.322, 0.9576]], "relaxed_in": "r²SCAN+rVV10", "starting_structure": "a measured one from the Crystallography Open Database"}, "values": {"sites": {"C1": {"Vzz_1e21_V_per_m2": 4.01, "asymmetry": 0.52}, "C2": {"Vzz_1e21_V_per_m2": 2.39, "asymmetry": 0.4}, "C3": {"Vzz_1e21_V_per_m2": 2.67, "asymmetry": 0.4}, "C4": {"Vzz_1e21_V_per_m2": 4.11, "asymmetry": 0.59}, "C5": {"Vzz_1e21_V_per_m2": 2.85, "asymmetry": 0.13}, "C6": {"Vzz_1e21_V_per_m2": -2.31, "asymmetry": 0.09}, "C7": {"Vzz_1e21_V_per_m2": 4.12, "asymmetry": 0.61}, "C8": {"Vzz_1e21_V_per_m2": 4.02, "asymmetry": 0.52}, "H1": {"Vzz_1e21_V_per_m2": 2.68, "asymmetry": 0.06, "isotope": "2H", "quadrupole_coupling_size_MHz": 0.185, "highest_NQR_line_MHz": 0.142}, "H2": {"Vzz_1e21_V_per_m2": 2.88, "asymmetry": 0.06, "isotope": "2H", "quadrupole_coupling_size_MHz": 0.199, "highest_NQR_line_MHz": 0.152}, "H3": {"Vzz_1e21_V_per_m2": 2.69, "asymmetry": 0.03, "isotope": "2H", "quadrupole_coupling_size_MHz": 0.186, "highest_NQR_line_MHz": 0.141}, "H4": {"Vzz_1e21_V_per_m2": 2.69, "asymmetry": 0.04, "isotope": "2H", "quadrupole_coupling_size_MHz": 0.186, "highest_NQR_line_MHz": 0.141}, "H5": {"Vzz_1e21_V_per_m2": 2.69, "asymmetry": 0.06, "isotope": "2H", "quadrupole_coupling_size_MHz": 0.186, "highest_NQR_line_MHz": 0.142}, "N1": {"Vzz_1e21_V_per_m2": -9.33, "asymmetry": 0.17, "isotope": "14N", "quadrupole_coupling_size_MHz": 4.61, "highest_NQR_line_MHz": 3.65}, "N2": {"Vzz_1e21_V_per_m2": -9.39, "asymmetry": 0.25, "isotope": "14N", "quadrupole_coupling_size_MHz": 4.64, "highest_NQR_line_MHz": 3.78}, "N3": {"Vzz_1e21_V_per_m2": -9.4, "asymmetry": 0.26, "isotope": "14N", "quadrupole_coupling_size_MHz": 4.64, "highest_NQR_line_MHz": 3.78}, "N4": {"Vzz_1e21_V_per_m2": -9.32, "asymmetry": 0.16, "isotope": "14N", "quadrupole_coupling_size_MHz": 4.6, "highest_NQR_line_MHz": 3.63}, "Cl": {"Vzz_1e21_V_per_m2": 34.6, "asymmetry": 0.25, "Vzz_axis": "towards a neighbouring C", "isotope": "35Cl", "quadrupole_coupling_size_MHz": 68.4, "highest_NQR_line_MHz": 34.6}}}, "ground_state": {"method": "r²SCAN+rVV10", "program": "dft", "energy_above_hull_meV_per_atom": 319, "magnetic_order": "none"}, "notes_on_the_results": {"notes": ["By Löwdin's projections, Cl's p orbital along the axis of Vzz holds 1.27 electrons, and the two across it 1.92 each on average. These counts move charge from anions to cations, so they compare only between sites with like neighbours, and to about 0.03 electron. In our tests such counts followed large changes of a gradient, but not always those of about 10%.", "The remaining notes are on the crystal's structure and ground state.", "Its volume ends 6% smaller than in the measured structure from which it began. The calculation leaves out thermal and zero-point expansion."]}, "run_times": {"this_property": ["r²SCAN+rVV10 single point with electric field gradients (36 atoms, 108 k-points): 21 s on 16 vCPUs (Intel Xeon).", "r²SCAN+rVV10 single point (36 atoms, 108 k-points): 32 s on 16 vCPUs (Intel Xeon).", "Together these used 14 vCPU-minutes."]}}